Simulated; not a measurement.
{"formula": "Ag2CuPTe4", "space_group": "I-4", "property": "quasiparticle band gap", "method": {"name": "G₀W₀ from HSE06 with the DFT code's correction for the incomplete basis, without phonons or spin–orbit coupling", "program": "The DFT code, with the basis correction from", "known_error": "In our tests on 40 compounds of Cu, G₀W₀ from HSE06 with the basis correction and the self-energy's diagonal alone missed 27 measured band gaps by 0.2 eV on average (by 5% in the median) and by 0.9 at worst, and was too wide in 20 and too narrow in 7. It lay from 0.15 eV above to 0.96 eV above the 13 measured optical gaps, which excitons can lower, and differed from them by 14% in the median. Spin–orbit coupling was included in 1 of those tests."}, "notes": ["Spin–orbit coupling on Te can narrow the gap by tenths of an eV or more where its p or d states form a band edge, above all a degenerate one.", "Coordinates of k are in the reciprocal axes of the conventional cell.", "The remaining notes are on the crystal's structure and ground state.", "r²SCAN+rVV10 puts Cu's and Ag's filled d levels too high, so such a compound's gap is typically 0.6 to 1.1 eV too narrow, and can close."], "caution": "Some of these results are doubtful; see the notes after them.", "structure": {"cell": {"a": 6.273, "c": 11.466}, "sites": [["Ag", "2a", 0, 0, 0], ["Ag", "2c", 0, 0.5, 0.25], ["Cu", "2b", 0, 0, 0.5], ["P", "2d", 0, 0.5, 0.75], ["Te", "8g", 0.2169, 0.2558, 0.6222]], "relaxed_in": "r²SCAN+rVV10", "starting_structure": "a calculated one from the Alexandria database"}, "values": {"band_gap_eV": 0.69, "gap_type": "indirect, but nearly direct", "valence_top_at": "Γ", "conduction_bottom_at": "zone-boundary point k = (0.5, 0.5, 0)", "least_direct_gap_eV": 0.71, "least_direct_gap_at": "Γ", "numerical_error_eV": 0.25, "quasiparticle_weight_at_valence_top": 0.75, "quasiparticle_weight_at_conduction_bottom": 0.76, "gap_between_the_same_states_in_HSE06_eV": 0.49, "gap_between_the_same_states_with_bare_exchange_eV": 5.2, "band_gap_with_spin_orbit_eV": null}, "ground_state": {"method": "r²SCAN+rVV10", "program": "dft", "energy_above_hull_meV_per_atom": 88, "band_gap_eV": 0.0, "band_gap_with_spin_orbit_eV": 0.0, "magnetic_order": "none"}, "notes_on_the_results": {"notes": ["Other k-points, in another valley or along a flat band, lie so near an edge in energy that whether the gap is direct is too close to tell. Taken at face value, the conduction band is 0.01 eV higher at Γ than at the zone-boundary point k = (0.5, 0.5, 0).", "On 64 k-points, with the screening and the empty bands cut off at 100 eV, G₀W₀'s gap is an unconverged 0.47 eV between the final edge states. Extrapolating the mesh, from 32 and 64 points, changes that by +0.05 eV. The DFT code's own correction for the incomplete basis, taken from two further runs on that finer mesh, one without it and one with it and with the program's own choice of bands and screening cutoff, changes it by +0.18 eV. The numerical error is about ±0.25 eV, mostly from the basis. The basis's share of that error isn't measured for this crystal, but is taken as 40% of the correction, and at least 0.25 eV.", "The compact d levels of Ag and Cu converge very slowly with the basis in GW, so where they form a band edge, the gap rests on the DFT code's correction for that basis, and may be off by a few tenths of an eV.", "The gap with spin–orbit coupling isn't given. The coupling's effect is taken from r²SCAN's band edges, and without a hybrid the crystal has hardly any gap.", "As is usual, this G₀W₀ takes only the self-energy's diagonal, and linearises the quasiparticle equation. The weights Z are from the runs without the basis correction.", "The DFT code gives the quasiparticle levels and their correction for the basis, and our own scripts extrapolate them in k-points and interpolate them onto a denser mesh of k-points."]}, "run_times": {"this_property": ["G₀W₀@HSE06 quasiparticle energies with their ground state (8 atoms, 32 k-points, 575 bands, 100 eV screening cutoff): 2.4 min on 16 vCPUs (Intel Xeon).", "G₀W₀@HSE06 quasiparticle energies with their ground state (8 atoms, 4×4×4 k-mesh, 575 bands, 100 eV screening cutoff): 99 s on 60 vCPUs (Intel Xeon).", "r²SCAN+rVV10 single point with band energies (8 atoms, 200 k-points, bands at 4 k-points): 22 s on 4 vCPUs (Intel Xeon).", "G₀W₀@HSE06 quasiparticle energies without the basis correction, with their ground state (8 atoms, 4×4×4 k-mesh, 575 bands, 100 eV screening cutoff): 11 min on 4 vCPUs (Intel Xeon).", "G₀W₀@HSE06 quasiparticle energies with the basis correction, with their ground state (8 atoms, 4×4×4 k-mesh, 359 bands, 100 eV screening cutoff): 6.9 min on 4 vCPUs (Intel Xeon).", "r²SCAN single point (8 atoms, 36 k-points): 11 s on 4 vCPUs (Intel Xeon Platinum 8259CL).", "r²SCAN single point (8 atoms, 432 k-points): 28 s on 4 vCPUs (AMD EPYC).", "r²SCAN single point with band energies, 2 runs (8 atoms, 200 k-points): 17 s (bands at 162 k-points) and 28 s (bands at 476 k-points) on 16 vCPUs (AMD EPYC).", "r²SCAN single point with band energies (8 atoms, 200 k-points, bands at 8 k-points): 16 s on 4 vCPUs (AMD EPYC).", "Together these used 3.8 vCPU-hours."]}}